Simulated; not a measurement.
{"formula": "Li8Pb2Mn2O11", "space_group": "P1", "property": "magnetic ground state among collinear orders", "method": {"name": "r²SCAN+U (U = 1.7 eV on Mn)", "program": "dft", "known_error": "On oxides and halides with a U in our tests, it told rightly whether a magnet has a net moment or is an antiferromagnet in 158 of 184, missed measured ordered moments by 0.3 μB on average, and gave an order to 10 of 11 that really have none. Its competing phases and elements may have used any of our builds. Put on one zero, their energies agreed within 0.13 meV per atom in nine of ten, but about one magnetic run in fifty ended in another state."}, "notes": ["The moments are spins alone, and a site's is that within a sphere whose radius is about 0.4 of its atom's shortest bond.", "A label such as Mn1 counts that element's sites, in the structure's order.", "The values with spin–orbit coupling rest on a further run, with no atom moved and the spins started along c. All the others leave it out.", "In our tests on oxides, the gap in r²SCAN with a U missed measured ones by 0.5 eV on average, and was about as often too wide as too narrow."], "caution": "Some of these results are doubtful; see the notes after them.", "structure": {"cell": {"a": 5.247, "b": 5.46, "c": 8.523, "alpha": 89.46, "beta": 76.08, "gamma": 83.24}, "sites": [["Li", "1a", 0, 0, 0], ["Li", "1a", 0.085, 0.7591, 0.5658], ["Li", "1a", 0.2265, 0.2039, 0.4335], ["Li", "1a", 0.3427, 0.7858, 0.2476], ["Li", "1a", 0.4699, 0.2051, 0.1185], ["Li", "1a", 0.572, 0.5189, 0.5029], ["Li", "1a", 0.6817, 0.6447, 0.9305], ["Li", "1a", 0.8866, 0.3321, 0.6979], ["Pb", "1a", 0.4869, 0.0087, 0.7101], ["Pb", "1a", 0.9397, 0.4762, 0.1696], ["Mn", "1a", 0.2558, 0.5115, 0.8182], ["Mn", "1a", 0.7851, -0.0109, 0.3413], ["O", "1a", 0.0797, 0.8087, 0.8042], ["O", "1a", 0.1145, 0.0984, 0.2102], ["O", "1a", 0.2311, 0.4061, 0.6199], ["O", "1a", 0.3311, 0.5351, 0.0298], ["O", "1a", 0.4569, 0.8921, 0.4629], ["O", "1a", 0.6017, 0.3032, 0.2981], ["O", "1a", 0.5942, 0.591, 0.7281], ["O", "1a", 0.7146, 0.8465, 0.1422], ["O", "1a", 0.8629, 0.1023, 0.5266], ["O", "1a", 0.9439, 0.3544, 0.9261], ["O", "1a", 0.98, 0.6803, 0.3698]], "relaxed_in": "r²SCAN+U (U = 1.7 eV on Mn)", "starting_structure": "a calculated one from the Open Quantum Materials Database"}, "values": {"magnetic_order": "antiferromagnetic", "kind_of_order_is_decided_in_this_method": true, "net_moment_μB_per_formula_unit": 0.0, "site_moments_μB": {"Mn1": [2.49, -2.49], "Mn2": [2.6, -2.6], "O3": [0.03, -0.03]}, "with_spin_orbit": {"sizes_of_spin_moments_μB": {"Mn": {"from": 2.49, "to": 2.6}}}, "without_it_on_the_same_k_points": {"sizes_of_spin_moments_μB": {"Mn": {"from": 2.49, "to": 2.6}}}, "list_of_orders": [{"order": "the ground state's order (spins opposed in none of the Mn1–Mn2 pairs at 5.03 Å, all at 5.12 Å and none of the Mn1–Mn1 pairs at 5.25 Å)", "energy_meV_per_magnetic_atom": -1.4}, {"order": "spins opposed in none of the Mn1–Mn2 pairs at 5.03 Å, all at 5.12 Å and all of the Mn1–Mn1 pairs at 5.25 Å", "energy_meV_per_magnetic_atom": -0.4}, {"order": "parallel spins", "energy_meV_per_magnetic_atom": 0}, {"order": "spins opposed in all of the Mn1–Mn2 pairs at 5.03 Å, all at 5.12 Å and none of the Mn1–Mn1 pairs at 5.25 Å", "energy_meV_per_magnetic_atom": 2.4}]}, "ground_state": {"method": "r²SCAN+U", "program": "dft", "energy_above_hull_meV_per_atom": 88}, "notes_on_the_results": {"notes": ["By their coarse meshes of k-points, the list's energies can be several meV off.", "Spins are parallel out to 5.03 Å, and opposed in all of the Mn1–Mn2 pairs at 5.12 Å and in none at 5.21 Å. The spins form (001) layers 3.9 to 4.3 Å apart, two up and two down.", "This is the lowest state found from 17 collinear starts. The list's distances and energies, per Mn, are from rougher runs with fewer k-points, on the structure relaxed from parallel spins. With the full k-points, and relaxed only where that promised a gain, this state lies 1.4 meV per Mn below parallel spins. Relaxing this order promised next to no gain, so its structure is the one to which the parallel start relaxed. The list leaves out further states, from +1.2 up."]}}